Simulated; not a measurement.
{"formula": "Sn2GeF8", "space_group": "C2/m", "property": "Seebeck coefficient against doping and temperature", "of": {"carriers": "electrons"}, "method": {"name": "Boltzmann equation at a constant relaxation time, on r²SCAN's bands with spin–orbit coupling and without rVV10", "program": "The DFT code and BoltzTraP2 26.3.1", "known_error": "In our only tests with gaps over 1 eV in r²SCAN, on three oxides and TiCoSb, whose gaps reach 2.2 eV, it fell short of all 14 measured coefficients, typically by a third."}, "notes": ["BoltzTraP2 interpolated the bands from 439 k-points that symmetry leaves distinct, and misses further points near the edges by about 1 meV.", "Each mass is that of one parabolic band with as many electrons and the same conductivity or Seebeck coefficient.", "The values without an axis are for grains of all orientations side by side. In so low a symmetry the axes are the conductivity's principal ones, which are found anew at each doping and temperature.", "While one sign of carrier conducts, the coefficient depends on how the relaxation time changes with energy, and not on its length. The second set of values has scattering in proportion to the density of states, which in doped crystals missed measurements by more, nearly always falling short, and sometimes had the wrong sign.", "The highest power factor is sought among the dopings of 10¹⁷ to 10²¹ per cm³ that give the coefficient the carriers' own sign, and leave the Fermi level within 0.5 eV of the gap.", "Doping only moves the Fermi level in the static crystal's bands, which is crude at 10²¹ per cm³. Phonon drag and polarons are left out, and whether the crystal can be so doped or so heated isn't calculated.", "The remaining notes are on the crystal's structure and ground state.", "The gap of a halide in r²SCAN+rVV10 is typically 25 to 35% too narrow, by our tests."], "structure": {"cell": {"a": 9.406, "b": 7.13, "c": 5.32, "beta": 105.67}, "sites": [["Sn", "4i", 0.355, 0, 0.7097], ["Ge", "2a", 0, 0, 0], ["F", "4i", 0.1148, 0, 0.7795], ["F", "4i", 0.3999, 0, 0.1167], ["F", "8j", 0.1152, 0.1785, 0.1966]], "relaxed_in": "r²SCAN+rVV10", "starting_structure": "a calculated one from the Alexandria database"}, "values": {"net_doping_per_cm3": [1e+18, 1e+19, 1e+20, 1e+21], "seebeck_coefficient_microvolt_per_K": {"300 K": [-619, -423, -240, -91], "600 K": [-721, -523, -327, -142], "900 K": [-761, -563, -365, -170]}, "seebeck_coefficient_with_scattering_by_density_of_states_microvolt_per_K": {"300 K": [-509, -314, -142, -64], "600 K": [-647, -449, -260, -115], "900 K": [-718, -520, -326, -153]}, "seebeck_coefficient_by_axis_microvolt_per_K": {"best conducting": {"300 K": [-612, -416, -235, -93], "600 K": [-720, -522, -326, -143], "900 K": [-762, -563, -366, -171]}, "second": {"300 K": [-635, -439, -253, -89], "600 K": [-726, -527, -330, -140], "900 K": [-760, -562, -364, -167]}, "third": {"300 K": [-608, -412, -228, -85], "600 K": [-715, -517, -321, -144], "900 K": [-763, -565, -367, -177]}}, "conductivity_over_relaxation_time_1e18_per_ohm_m_s": {"300 K": [0.033, 0.33, 3.2, 29], "600 K": [0.029, 0.29, 2.9, 26], "900 K": [0.026, 0.26, 2.6, 24]}, "conductivity_over_relaxation_time_by_axis_1e18_per_ohm_m_s": {"best conducting": {"300 K": [0.055, 0.55, 5.3, 45], "600 K": [0.047, 0.47, 4.6, 42], "900 K": [0.042, 0.42, 4.2, 39]}, "second": {"300 K": [0.033, 0.33, 3.3, 32], "600 K": [0.031, 0.31, 3.1, 29], "900 K": [0.028, 0.28, 2.8, 26]}, "third": {"300 K": [0.012, 0.12, 1.1, 8.6], "600 K": [0.0094, 0.093, 0.92, 8.1], "900 K": [0.0083, 0.083, 0.82, 7.7]}}, "fermi_level_above_the_conduction_band_bottom_eV": {"300 K": [-0.11, -0.05, 0.02, 0.12], "600 K": [-0.29, -0.17, -0.05, 0.1], "900 K": [-0.5, -0.32, -0.14, 0.07]}, "conductivity_mass_in_electron_masses": {"300 K": [0.85, 0.85, 0.87, 0.99], "600 K": [0.97, 0.97, 0.98, 1.1], "900 K": [1.1, 1.1, 1.1, 1.2]}, "seebeck_mass_in_electron_masses": {"300 K": [2.7, 2.7, 2.9, 3.2], "600 K": [2.9, 2.9, 2.9, 2.8], "900 K": [2.7, 2.7, 2.6, 2.5]}, "highest_power_factor_over_relaxation_time_1e10_W_per_m_K2_s": {"300 K": 27, "600 K": 55, "900 K": 70}, "doping_at_that_power_factor_per_cm3": {"300 K": 5e+20, "600 K": 7e+20, "900 K": 9e+20}, "seebeck_coefficient_at_that_power_factor_microvolt_per_K": {"300 K": -132, "600 K": -166, "900 K": -180}, "gap_of_these_bands_eV": 4.16}, "ground_state": {"method": "r²SCAN+rVV10", "program": "dft", "energy_above_hull_meV_per_atom": 24, "magnetic_order": "none"}, "notes_on_the_results": {"notes": ["The bands have a gap of 4.16 eV, against a gap of 4.18 eV without spin–orbit coupling.", "Within 0.3 eV of their bottom, the conduction bands have minima at a point near k = (0, 0.58, 0) (2 valleys) and at a point near k = (0.36, 0.39, 0.39) (4 valleys, 0.04 eV higher). Here k is in the reciprocal axes of the conventional cell. Valleys with a barrier of under 15 meV between them count as one."]}, "run_times": {"this_property": ["r²SCAN single point, 2 runs (11 atoms): 7 s (60 k-points) and 10 s (245 k-points) on 4 vCPUs (AMD EPYC).", "r²SCAN single point with band energies (11 atoms, 60 k-points, bands at 119 k-points): 7 s on 16 vCPUs (AMD EPYC).", "r²SCAN single point with band energies, 2 runs (11 atoms, 60 k-points): 11 s (bands at 68 k-points) and 11 s (bands at 53 k-points) on 4 vCPUs (AMD EPYC).", "r²SCAN+SOC single point with band energies, 3 runs (11 atoms, 60 k-points): from 17 s (bands at 72 k-points) to 34 s (bands at 300 k-points) on 16 vCPUs (AMD EPYC), summing to 69 s.", "BoltzTraP2, band interpolation and Boltzmann transport (11 atoms, 5 bands, 439 irreducible k-points): 6 s on 4 vCPUs (Intel Xeon).", "BoltzTraP2, band interpolation and search for valleys (11 atoms, 5 bands, 439 irreducible k-points): 4 s on 4 vCPUs (Intel Xeon).", "Together these used 24 vCPU-minutes."]}}